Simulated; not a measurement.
{"formula": "Hf5C4N", "space_group": "Immm", "property": "dilute substitutional solute", "of": {"solute": "Si"}, "method": {"name": "r²SCAN supercell, relaxed in a fixed cell and corrected for its strain", "program": "dft", "known_error": "In pure non-magnetic metals, plain r²SCAN missed 22 measured heats of solution by 0.13 eV on average and up to 0.5, 32 changes of volume by 0.6 Å³ and up to 3.8, with transition metals' the worst, and 18 bindings with a vacancy by 0.07 eV and up to 0.2, and all three heats at saturation were 0.3 to 0.7 eV too high; no compound was checked."}, "notes": ["One atom of Si took the place of one of C or N or Hf in a supercell of 60 atoms that repeats every 9.8 Å, and the atoms were relaxed in the fixed cell. Each of six unlike sites was calculated.", "An element's sites are numbered in the order in which the structure lists them.", "The values leave out spin–orbit coupling."], "structure": {"cell": {"a": 3.268, "b": 4.615, "c": 16.346}, "sites": [["Hf", "2a", 0, 0, 0], ["Hf", "4i", 0, 0, 0.2], ["Hf", "4i", 0, 0, 0.3982], ["C", "4j", 0.5, 0, 0.0986], ["C", "4j", 0.5, 0, 0.3018], ["N", "2d", 0.5, 0, 0.5]], "relaxed_in": "r²SCAN", "starting_structure": "a calculated one from the Alexandria database"}, "values": {"replaces": "C", "site": ["C", "4j", 0.5, 0, 0.0986], "heat_of_solution_from_its_element_eV": 1.77, "chemical_potential_of_the_replaced_atom_for_that_heat_from_its_element_eV": -1.92, "heat_of_solution_at_saturation_eV": 3.17, "change_of_volume_Å3_per_solute_atom": 11.7}, "ground_state": {"method": "r²SCAN", "program": "dft", "energy_above_hull_meV_per_atom": 0, "magnetic_order": "none"}, "notes_on_the_results": {"notes": ["Its heat of solution on C1 is 1.77 eV, counted from Si (space group Fd-3m). That is for the growth of the host that favours the solute most, with a chemical potential, counted from the element at 0 K, of −1.92 eV for C, in equilibrium with solid Hf₃C₂N from Alexandria and solid Hf₆C₅ from Alexandria. The heat would be 1.84 eV on C2, 1.95 eV on N, 2.66 eV on Hf3, 3.22 eV on Hf1 and 3.51 eV on Hf2, in the growth that favours each. So those differences needn't be site preferences. The Si prefers the site of C1 to that of N by 0.19 eV where the host is grown poorest in C or N, and the site of Hf3 to that of C1 by 1.03 eV where it is poorest in Hf. At saturation the heat on C1 is 3.17 eV, with chemical potentials, counted from the elements at 0 K, of −0.04 eV for Si and −0.56 eV for C, in equilibrium with solid Hf₃C₂N from Alexandria and solid HfSi from the Materials Project. That heat depends on how stable solid Hf₃C₂N really is, for which only a predicted structure was used. The higher the heat at saturation, the less dissolves.", "With the Si on C1, relaxing moves the nearest atoms: 6 Hf by 0.14 Å outwards. The Si ends 0.02 Å off the site, and as nearest neighbours has 6 Hf at 2.45 Å. By the cell's stress and the host's bulk modulus, each atom of Si would swell the crystal by 11.7 Å³, or 95% of a mean atom's volume. For the fixed cell's strain, 0.10 eV has been taken off its energy there. For a large misfit, larger cells changed the heats by up to 0.2 eV in our three tests, and may change them by more. This state has no moments, and no run started with one on the solute.", "On C2 the Si would change the volume by +11.7 Å³, and has 6 Hf at 2.45 Å. On N it would change the volume by +13.5 Å³, and has 6 Hf at 2.45 Å. On Hf3 it would change the volume by −2.9 Å³, and has 4 C at 1.91 to 2.12 Å, 1 Hf at 2.81 Å and 2 N at 2.84 Å. On Hf1 it would change the volume by −4.9 Å³, and has 2 N at 1.88 to 2.74 Å and 4 C at 2.17 Å.", "No site between the atoms was calculated. Each cell was relaxed again after the Si had been pushed 0.3 Å off its place, so that no symmetry could hold it. That lowered the cell's energy by 0.16 eV for the lone Si on Hf1, and the results above are for that form. A lower form may still have been missed. Zero-point motion and the entropy of vibrations are left out."]}, "run_times": {"this_property": ["Choice of a supercell: 3 s on 16 vCPUs (AMD EPYC).", "r²SCAN single point (10 atoms, 1,296 k-points): 1.7 min on 4 vCPUs (Intel Xeon 6975P-C).", "r²SCAN single point, 9 runs: from 20 s (10 atoms, 1,296 k-points) to 8.8 min (60 atoms, 216 k-points) on 16 vCPUs, summing to 43 min.", "r²SCAN relaxation in a fixed cell, 19 runs (60 atoms, 3×3×3 k-mesh): from 30 s (4 steps) to 3.8 min (6 steps) on 16 vCPUs, summing to 26 min.", "Together these used 19 vCPU-hours.", "Its runs, timed or not, include those on the perfect crystal, but not any shared ones behind its elements' energies and its competing phases."]}}